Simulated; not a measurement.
{"formula": "Sr12P6O", "space_group": "R-3", "property": "orbital make-up of the electronic states", "method": {"name": "r²SCAN+rVV10, with Löwdin's projections of the states", "program": "our DFT code", "known_error": "In our tests on 61 crystals, our DFT code and VASP agreed within 0.05 eV on a centre and 1 point on a share nine times in ten, but another choice of orbitals often changes a share by 10 to 60% of itself, and typically moves a centre by 0.1 eV, or by 0.3 for an early metal's d and 0.7 for a metal's p."}, "notes": ["Our DFT code projects the states on free atoms' orbitals, made orthogonal by Löwdin's method, and our own script averages over energy, so counts and shares are approximate.", "The remaining notes are on the crystal's structure and ground state.", "r²SCAN+rVV10 can give a metal moments that are too large, or that the real one lacks, and can choose the wrong order."], "caution": "The crystal's structure or ground state is in some doubt; see the notes after the results.", "values": {"filled_shells": null, "shares_at_the_fermi_level_percent": null}, "structure": {"cell": {"a": 13.003, "c": 12.385}, "sites": [["Sr", "18f", 0.0325, 0.2122, 0.3962], ["Sr", "18f", 0.047, 0.1915, 0.8839], ["P", "18f", 0.0556, 0.2805, 0.6501], ["O", "3a", 0, 0, 0]], "relaxed_in": "r²SCAN+rVV10", "starting_structure": "a calculated one from the Alexandria database"}, "ground_state": {"method": "r²SCAN+rVV10", "program": "our DFT code", "energy_above_hull_meV_per_atom": 121, "magnetic_order": "ferromagnetic", "kind_of_order_is_decided_in_this_method": false}, "notes_on_the_results": {"notes": ["A run for this analysis departs from the ground state's: a moment differs by 1.86 μB. So one of the two isn't converged, or they are in different states. For that reason its figures, which follow, don't count as the crystal's values. Filled states per atom, of the shells that this analysis covers, with their centre, and in brackets their mean energies around the 10% and the 90% mark: P 3p, 4.9 electrons at −2.45 eV (−3.20 to −1.96); O 2p, 5.4 electrons at −4.55 eV (−4.64 to −3.99). Energies are from the Fermi level, and states are counted down to −12 eV. A shell may have gaps between its marks, and a little weight in a distant band can pull either one far out.", "A run for this analysis departs from the ground state's: a moment differs by 1.86 μB. So one of the two isn't converged, or they are in different states. For that reason its figures, which follow, don't count as the crystal's values. States at the Fermi level, per eV and per atom of each element: Sr 4d 0.319, P 3p 0.035 and O 2p 0.006. So the states there are 80% Sr 4d, 4% P 3p and 15% in other orbitals. The d shell of Sr is wide enough to take in part of its neighbours' states, so its share can be too high. All the states, of both spins, per eV and atom: 0.251 at the Fermi level. Below it they average 0.227 over 0.3 eV and 0.141 over 1.5 eV, and above it 0.384 and 0.609. Within 1.5 eV of the Fermi level, and averaged over about 0.1 eV, that density is highest (0.87) at the upper end of that range. Unaveraged, it is under 0.002, as in a gap or a very light band, from about −1.78 to −1.33 eV.", "The remaining notes are on the crystal's structure and ground state.", "The magnetic order is undecided, since a rougher run with opposed spins, which are slight within the atomic spheres, ended near or below parallel spins and wasn't followed up."]}, "run_times": {"this_property": ["Our DFT code, r²SCAN+rVV10 single point with density of states, 4 runs (19 atoms, 8×8×8 k-mesh for the density of states, spin-polarised): from 2.9 min (5×5×5 k-mesh) to 7.7 min (7×7×7 k-mesh) on 16 vCPUs (Intel Xeon), summing to 21 min.", "Of these, the runs added for the analysis of the shells (methods run: r²SCAN+rVV10) used 2.4 vCPU-hours.", "Of these, the runs added for the analysis of the Fermi level (methods run: r²SCAN+rVV10) used 3.3 vCPU-hours.", "A calculation may also rest on runs that weren't added for it."]}}